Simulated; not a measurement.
{"step": "acac* + H2O2* → Hacac* + OOH*", "abbreviations": {"Hacac": "acetylacetone (enol), C5H8O2", "acac": "acetylacetonate, C5H7O2"}, "face": "Co(0001)", "about": "Part of a network of reactions for the thermal atomic layer deposition of Co on itself. The slab was cut from the crystal at rev-vdW-DF2's lattice (a = 2.478, c = 4.003 Å), and is 6.0 Å thick, with its lowest 50% of atoms held. It's a magnet in rev-vdW-DF2, with up to 1.7 μB on an atom, and the learned potentials that proposed its structures take no spin. In rev-vdW-DF2's tests of this slab with Cl, CO and an adatom, a finer k-mesh than the energies' moved an energy of adsorption by up to 0.02 eV (1.2%), a wider cell (where the site was the same) by 0.01 eV (0.7%), and more held layers by 0.02 eV (0.9%), where the percentages are of those energies' mean size. r²SCAN+rVV10 makes the clean slab a stronger magnet than rev-vdW-DF2 does (1.80 μB an atom against 1.67), and can stand apart on it: counted from CH₄ and H₂, it puts a C atom 0.67 eV higher, against at most 0.13 on the pure metals without spin.", "method": "Plane-wave PAW DFT in our DFT code. rev-vdW-DF2 made the structures and vibrations, from starts that learned potentials proposed, and r²SCAN+rVV10, optB88-vdW and RPBE are single points on those structures. optB88-vdW is close kin to rev-vdW-DF2, so their agreement shows little, and RPBE has no dispersion, so it binds large fragments too weakly. A star marks what is adsorbed. Each fragment is alone in its cell on a clean face, where a film that grows is crowded and rough. Energies are electronic, with no zero-point energy unless they say so. The slab is Co100, with its lowest 50 atoms held, in a cell of 1.33 nm² by 25 Å, with a dipole correction. Its k-mesh is 2×2 shifted for structures and 2×2 shifted for energies, which are extrapolated from a Gaussian smearing of 0.2 eV. Each energy had a search for lower electronic states. rev-vdW-DF2's also tested for a magnet, and the other methods have spin only where it found one. Wavenumbers are with the slab held still, so by the reduced mass the stretch of a bond to one of its atoms is too low, by up to about half where that atom is much the lighter. Reactants and products are each at their lowest found, and apart, from runs that aren't among those timed here. Atoms count as bonded within 1.22 times the sum of their covalent radii plus 0.1 Å, and hollows of different stacking aren't told apart.", "search": "The learned potential PET-MAD began 36 scans and 80 guesses with the bonds half made, and refined the lowest, which it also tried at 24 other places. Another learned potential climbed from 32 copies of the lowest tops. DFT tried 4 of the lowest paths, and a lower one may exist. Moves between sites and conformers are taken to be faster than the step. One calculator jumped between all these structures, which is the likely cause of any warning on its trajectory's energy.", "known_errors": ["Against 15 barriers of small molecules on Ru, Rh, Ir and NiAl, derived from measurements (three are those of functionals that match molecular beams, one of them RPBE), the mean absolute error was 0.41 eV (46% of the mean size) in rev-vdW-DF2, 0.50 (55%) in r²SCAN+rVV10, 0.35 (39%) in optB88-vdW and 0.16 (18%) in RPBE. On average rev-vdW-DF2 put the 7 from the gas 0.56 eV (77%) too low, the 5 splittings on the surface 0.29 eV (31%) too low and the 3 recombinations 0.28 eV (22%) too high. In rev-vdW-DF2, 29 differences between them of over 0.2 eV (0.87 on average) were 58% off, and 86% had the right sign. So rev-vdW-DF2 missed our pass mark (0.2 eV and 25%, with differences under 50% off and 85% right in sign). RPBE met it. Trends between faces are barely tested. No measured case had a halogen, a precursor or a large ligand, or was on Mo or a silicide.", "A random 162 steps were searched again on PET-MAD alone, about three times as hard and from another seed. In rev-vdW-DF2 its top was over 0.1 eV lower (about 14% of a typical barrier) in 24, and that much higher in 11. Only 10 of the lower ones were converged saddles that lead to the products, and those were at most 0.5 eV lower.", "As a test of the program alone, VASP made r²SCAN+rVV10 single points on the same structures for 1099 steps of smaller fragments without spin. Its barriers differed from our DFT code's by a mean 0.004 eV (0.6% of their mean size), and by at most 0.03."], "outcome": "On the lowest proposed path DFT couldn't converge this step's saddle, so the barrier is only an estimate, which may be too high or too low. The top is no stationary point: DFT relaxed it with its reacting coordinates held where PET-MAD's path was highest, and with springs on any other bond within the adsorbate that was about to part. Its distances from the slab were held too, as a first relaxation slid away from that point or was otherwise unsound. ", "in_rev-vdW-DF2": {"apart": {"acac*": "C to 1 Co (×2); O to 2 Co (×2); C to 2 Co", "H2O2*": "O to 1 Co", "Hacac*": "C to 1 Co (×2); O to 2 Co; C to 2 Co"}, "at_the_top": {"bonds_to_the_slab_Å": {"C5–Co(s)": [1.95], "O6–Co(s)": [2.07], "C7–Co(s)": [2.07, 2.25], "C9–Co(s)": [1.95], "O14–Co(s)": [1.97, 1.97], "O15–Co(s)": [1.9], "O17–Co(s)": [1.97]}, "own_bonds_Å": {"C1–C5": 1.5, "C5–O6": 1.41, "C5–C7": 1.47, "C7–C9": 1.47, "C9–C10": 1.5, "C9–O14": 1.37, "O15–O17": 1.52}, "bader_charge_e": -1.41, "bader_charges_e": {"C1": 0.03, "C5": 0.38, "O6": -1.13, "C7": -0.18, "C9": 0.44, "C10": 0.03, "O14": -1.05, "O15": -0.58, "O17": -0.66}, "work_function_eV": {"clean": 5.22, "with_it": 4.36}, "d_band_centre_of_the_bonded_atoms_when_clean_eV": -1.39, "moment_of_the_cell_μB": {"clean": 165.6, "with_it": 163.87}, "largest_move_of_a_slab_atom_Å": 0.23, "wavenumbers_cm-1": "631i 71 86 99 116 155 166 184 198 219 241 249 281 287 327 333 375 406 451 485 504 530 570 625 640 787 824 906 929 978 995 1010 1085 1125 1164 1180 1206 1215 1345 1348 1355 1408 1410 1421 1422 1875 2895 2904 2946 2973 2998 3020 3022 3440"}}, "notes": ["OOH* has no energy, as it relaxed to OH* + O*.", "Whatever has over nine atoms other than H, or touched its own image, is in a wider cell than the rest. Each energy is taken against its own cell's clean slab.", "Past the top further bonds part, to give Hacac* + OH* + O*, so the path doesn't end at the equation's products, and any backward rate follows only from detailed balance."], "doubts": ["Some of these results are doubtful; see the notes after them."], "notes_on_the_results": {"doubts": ["The top changes the cell's moment by -1.7 μB in rev-vdW-DF2, but by +0.6 in r²SCAN+rVV10, so their magnetic states may differ."]}, "run_times": ["a search for a fragment's poses with the learned potential PET-MAD (114 atoms): 1,058 s on 16 vCPUs (Intel Xeon).", "a search for a step's saddles with the learned potential PET-MAD (118 atoms): 8,119 s on 16 vCPUs (Intel Xeon).", "rev-vdW-DF2 search for a saddle and its ends in our DFT code, with the learned potential PET-MAD choosing the steps, 3 runs (118 atoms): 1,887 to 37,458 s each on 16 vCPUs (AMD EPYC, Intel Xeon).", "rev-vdW-DF2 relaxation of a slab in our DFT code (100 atoms): 225 s on 16 vCPUs (AMD EPYC).", "rev-vdW-DF2 single point on a slab in our DFT code, with a search for lower electronic states, 3 runs (100 to 118 atoms): 552 to 685 s each on 16 vCPUs (Intel Xeon).", "r²SCAN+rVV10 single point on a slab in our DFT code, with a search for lower electronic states, 2 runs (100 to 118 atoms): 836 to 924 s each on 16 vCPUs (Intel Xeon).", "optB88-vdW single point on a slab in our DFT code, with a search for lower electronic states, 2 runs (100 to 118 atoms): 289 to 620 s each on 16 vCPUs (AMD EPYC, Intel Xeon).", "RPBE single point on a slab in our DFT code, with a search for lower electronic states, 2 runs (100 to 118 atoms): 297 to 486 s each on 16 vCPUs (AMD EPYC, Intel Xeon).", "searches for saddles and their ends with a learned potential, and not DFT (118 atoms): 37 s on one shared H100.", "rev-vdW-DF2 relaxation of a held top in our DFT code, with the learned potential PET-MAD choosing the steps, 2 runs (118 atoms): 250 to 591 s each on 16 vCPUs (AMD EPYC, Intel Xeon).", "rev-vdW-DF2 force constants of an adsorbate by finite differences in our DFT code, 3 runs (118 atoms): 2,562 to 2,968 s each on 16 vCPUs (Intel Xeon)."]}